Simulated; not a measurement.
{"material": "amorphous SiO₂/largely crystalline HfO₂ with an oxide layer of 50% La and 50% Mg", "family": "dipole layers between amorphous silica and largely crystalline hafnia", "design": {"dopant": "La", "codopant": "Mg", "share": 50}, "added_cations_1e14_per_cm2": {"La": 3.63, "Mg": 3.63}, "method": "Learned potentials made this structure. NEP89 quenched the two films, and PET-MAD relaxed them, and then, with every mass set to 25 u, melted the middle of the stack at 5000 K, held it at 3200 K for 4.5 ps, cooled it to 1400 K in 9 ps and then to 100 K, and relaxed it. r²SCAN at 500 eV (PAW, Γ point, dipole correction) then relaxed it for up to 12 steps, towards 0.12 eV/Å. Atoms tagged 0 stayed where the potentials put them, and those tagged 2 moved as one body. The undoped stacks' and crystalline oxides' values were calculated beforehand in the DFT code, with the same PAW files. A threshold shift is the vacuum step of a blank, which is the same stack with a layer of HfO₂, less this stack's.", "check_against_measurements": "This method missed its check: for six elements, differences between mean shifts were 0.32 V off, where 0.25 was allowed and predicting no change gives 0.44. That supports a large change's direction, and not its size. The other quantities are unchecked.", "limits": "There is no silicon channel, gate metal or fixed charge, and the layer was put at the interface by hand. The potentials have no explicit long-range electrostatics. PET-MAD's energies favour large dipoles more than r²SCAN's do, so it probably exaggerates differences between layers. The slab's free faces can set its gap. The melt's height is fixed by an assumed volume for each oxide, which the added thickness mostly repeats.", "note": "This is one small glass. Its step scatters from glass to glass by 0.6 to 1.2 V, depending on the layer, so only the mean of many is a prediction. A state's shares are as the DFT code divides it among the atoms, and another division would give other shares.", "zero_of_the_shifts": "The blank only adds HfO₂ to HfO₂, which should shift nothing, yet its vacuum step lies 0.26 ± 0.05 V from that of the stack with no layer, for an unknown cause. So the zero of these shifts is unsure by about that much, and those from the blank were mostly more negative than the measured ones.", "threshold_shift_of_all_cells_V": {"mean": -0.512, "standard_error": 0.077, "cells": 128, "mean_from_the_stack_with_no_layer": -0.247}, "r2SCAN": {"vacuum_step_hafnia_less_silica_eV": -1.547, "slab_gap_eV": 3.532, "highest_filled_state_shares": {"O": 0.95, "Si": 0.02, "Hf": 0.01, "La": 0.01, "Mg": 0.01}, "lowest_empty_state_shares": {"O": 0.46, "Si": 0.0, "Hf": 0.53, "La": 0.01, "Mg": 0.0}, "threshold_shift_V": -0.098, "largest_force_left_eV_per_angstrom": 0.25, "dopants": {"La": {"effective_coordination_number": 4.72, "oxygen_bond_angstrom": 2.426, "share_of_its_oxygens_on_Si": 0.5, "share_of_its_oxygens_on_Hf": 0.7}, "Mg": {"effective_coordination_number": 4.07, "oxygen_bond_angstrom": 2.029, "share_of_its_oxygens_on_Si": 0.53, "share_of_its_oxygens_on_Hf": 0.67}}, "Si_O_Si_bridges": 40, "oxygens_on_one_Si": 16, "O_O_bonds": 0}, "structure_from_the_learned_potentials": {"cell_angstrom": [10.5, 10.5, 29.0], "elements": "O O O O O O Si Si Si O O O Si O Si Si Si Si O O O O O Si O O O Si O O Si O O O Si O O O Si O O Si O O O O O Si Si O Si O O O O O Si O O Si O Si O Si Si Si O O Si O O O O Hf Hf O Hf Hf O O Hf O O O Hf O O O O O O O Hf O Hf O O O O O Hf Hf O O O Hf Hf Hf O Hf O Hf O O O Hf O Hf O O O O O Hf O O O O O Hf O O Hf O Hf O O O Hf O O Hf Hf O O O O O La La Mg Mg O O La Mg O O Mg O La O", "tags": "110011000000110100011000011101011011011011000001000010111000010101010111122221121222212121222121212221222112111121121212212111122212111111112212111111111111111111", "positions_angstrom": [[2.356, 4.176, 15.33], [3.611, 5.524, 10.753], [2.245, 6.961, 6.06], [9.739, 0.756, 5.273], [0.292, 1.977, 11.303], [6.786, 9.94, 10.382], [4.377, 3.445, 6.841], [8.325, 4.834, 6.621], [2.793, 5.748, 6.988], [3.972, 4.904, 6.209], [1.731, 2.239, 8.911], [9.006, 8.667, 5.601], [5.692, 7.776, 13.931], [3.873, 0.817, 12.929], [6.05, 4.673, 8.849], [7.019, 9.579, 11.971], [5.438, 9.182, 6.677], [8.047, 7.608, 6.398], [8.058, 1.578, 7.044], [2.893, 2.457, 11.237], [3.588, 8.054, 10.284], [2.16, 9.079, 7.81], [0.265, 2.458, 6.85], [9.608, 6.411, 8.632], [4.755, 3.789, 8.401], [6.873, 3.934, 10.045], [1.43, 6.916, 11.369], [2.692, 10.336, 13.405], [3.973, 8.956, 6.002], [8.03, 2.396, 12.121], [6.451, 1.424, 6.921], [6.62, 0.214, 12.963], [2.33, 4.935, 12.953], [10.213, 9.863, 7.48], [6.147, 3.085, 15.965], [1.233, 4.319, 10.641], [1.187, 9.284, 5.403], [5.644, 6.183, 9.373], [4.24, 1.625, 11.56], [9.506, 5.06, 7.734], [9.308, 6.188, 10.183], [2.164, 5.396, 11.438], [5.422, 9.258, 8.32], [1.712, 4.614, 7.46], [3.032, 2.526, 6.727], [6.487, 8.022, 6.271], [5.645, 2.652, 6.209], [4.119, 6.626, 9.685], [9.346, 2.083, 6.184], [3.34, 6.514, 8.3], [2.411, 8.58, 6.274], [6.914, 4.845, 7.468], [6.112, 8.252, 12.399], [8.411, 7.38, 8.007], [1.009, 9.196, 10.048], [8.65, 9.276, 12.019], [1.466, 2.672, 10.481], [0.404, 7.352, 8.403], [8.251, 6.157, 5.684], [1.647, 2.975, 7.482], [6.047, 0.08, 6.118], [2.137, 8.378, 10.957], [5.942, 1.275, 8.454], [6.898, 3.437, 11.621], [10.173, 9.781, 5.859], [5.633, 10.478, 9.397], [8.738, 3.546, 5.7], [4.446, 0.524, 10.372], [0.667, 8.96, 8.424], [5.427, 2.684, 11.827], [2.427, 9.139, 12.339], [4.384, 6.894, 14.096], [9.555, 5.114, 13.682], [2.083, 4.46, 22.195], [9.08, 4.454, 22.201], [0.331, 0.319, 21.903], [0.336, 7.044, 23.296], [0.783, 6.861, 20.003], [5.63, 9.795, 20.053], [7.334, 5.569, 21.916], [0.276, 0.2, 15.147], [7.334, 0.32, 21.91], [5.586, 5.9, 23.727], [0.316, 3.04, 21.712], [3.832, 1.791, 23.296], [6.17, 3.047, 17.558], [2.081, 0.651, 23.713], [0.288, 7.03, 17.999], [5.58, 3.088, 23.68], [2.296, 9.663, 20.023], [2.091, 8.344, 23.659], [3.85, 8.293, 21.708], [0.327, 1.792, 23.295], [7.688, 3.124, 15.291], [3.841, 7.046, 23.295], [0.812, 2.017, 15.796], [9.087, 8.341, 23.673], [0.287, 4.196, 17.512], [2.087, 5.904, 23.719], [2.075, 3.09, 23.662], [5.586, 9.706, 22.191], [2.134, 0.294, 18.314], [9.083, 0.646, 23.721], [3.836, 0.32, 21.901], [5.591, 8.342, 23.671], [4.798, 10.496, 16.163], [3.832, 5.384, 19.453], [5.586, 4.455, 22.204], [6.466, 10.331, 17.278], [7.353, 10.182, 19.092], [9.094, 3.734, 19.975], [9.408, 5.468, 18.006], [5.578, 0.645, 23.719], [7.137, 7.008, 14.32], [8.597, 6.005, 16.246], [7.33, 1.792, 23.303], [3.708, 9.381, 17.667], [9.082, 9.705, 22.194], [5.242, 6.942, 19.522], [9.089, 5.898, 23.725], [3.84, 3.041, 21.715], [3.284, 1.452, 17.186], [3.838, 5.568, 21.911], [1.982, 3.273, 17.015], [9.189, 10.302, 20.14], [0.91, 9.906, 17.12], [5.716, 8.974, 15.093], [9.074, 3.089, 23.679], [7.328, 3.039, 21.718], [2.084, 9.71, 22.188], [7.845, 8.36, 18.468], [0.333, 5.566, 21.91], [4.07, 8.552, 19.51], [1.919, 5.128, 20.188], [9.859, 1.826, 20.002], [0.964, 1.81, 18.903], [9.195, 0.813, 14.221], [5.439, 4.277, 20.139], [7.726, 5.032, 14.526], [2.681, 7.161, 18.981], [0.33, 8.291, 21.71], [7.339, 7.046, 23.302], [7.073, 3.491, 19.279], [7.34, 8.29, 21.713], [2.975, 9.854, 14.941], [7.469, 5.273, 18.595], [9.388, 6.403, 19.937], [3.412, 4.414, 17.883], [1.697, 7.848, 16.428], [9.28, 6.98, 12.17], [7.382, 1.584, 13.975], [3.875, 5.037, 14.333], [7.008, 4.735, 12.613], [5.58, 1.679, 15.331], [8.055, 8.329, 16.15], [7.332, 6.91, 19.825], [5.585, 4.428, 15.227], [1.262, 0.614, 13.461], [9.376, 0.861, 12.114], [8.054, 1.652, 18.984], [0.71, 3.383, 13.789], [10.337, 8.631, 15.216]]}, "structure_after_r2SCAN": {"cell_angstrom": [10.5, 10.5, 29.0], "elements": "O O O O O O Si Si Si O O O Si O Si Si Si Si O O O O O Si O O O Si O O Si O O O Si O O O Si O O Si O O O O O Si Si O Si O O O O O Si O O Si O Si O Si Si Si O O Si O O O O Hf Hf O Hf Hf O O Hf O O O Hf O O O O O O O Hf O Hf O O O O O Hf Hf O O O Hf Hf Hf O Hf O Hf O O O Hf O Hf O O O O O Hf O O O O O Hf O O Hf O Hf O O O Hf O O Hf Hf O O O O O La La Mg Mg O O La Mg O O Mg O La O", "tags": "110011000000110100011000011101011011011011000001000010111000010101010111122221121222212121222121212221222112111121121212212111122212111111112212111111111111111111", "positions_angstrom": [[1.86, 4.349, 15.207], [3.557, 5.469, 10.72], [2.245, 6.961, 6.06], [9.739, 0.756, 5.273], [-0.059, 2.068, 11.079], [6.33, 10.169, 10.654], [4.377, 3.445, 6.841], [8.325, 4.834, 6.621], [2.793, 5.748, 6.988], [3.972, 4.904, 6.209], [1.731, 2.239, 8.911], [9.006, 8.667, 5.601], [5.04, 7.757, 13.882], [3.871, 0.676, 12.632], [6.05, 4.673, 8.849], [6.64, 9.462, 12.11], [5.438, 9.182, 6.677], [8.047, 7.608, 6.398], [8.058, 1.578, 7.044], [2.555, 2.403, 11.305], [3.594, 8.042, 10.24], [2.16, 9.079, 7.81], [0.265, 2.458, 6.85], [9.608, 6.411, 8.632], [4.755, 3.789, 8.401], [6.901, 3.882, 9.968], [1.422, 6.893, 11.204], [2.57, 10.388, 13.142], [3.973, 8.956, 6.002], [7.66, 2.255, 12.063], [6.451, 1.424, 6.921], [6.67, -0.159, 13.439], [2.053, 4.861, 12.789], [10.213, 9.863, 7.48], [5.811, 3.149, 15.741], [1.112, 4.342, 10.423], [1.187, 9.284, 5.403], [5.643, 6.16, 9.419], [3.948, 1.598, 11.286], [9.506, 5.06, 7.734], [9.321, 6.235, 10.188], [2.053, 5.346, 11.278], [5.422, 9.258, 8.32], [1.712, 4.614, 7.46], [3.032, 2.526, 6.727], [6.487, 8.022, 6.271], [5.645, 2.652, 6.209], [4.111, 6.591, 9.686], [9.346, 2.083, 6.184], [3.34, 6.514, 8.3], [2.411, 8.58, 6.274], [6.914, 4.845, 7.468], [5.423, 8.361, 12.396], [8.411, 7.38, 8.007], [0.984, 9.227, 10.033], [8.214, 9.014, 11.926], [1.231, 2.691, 10.393], [0.404, 7.352, 8.403], [8.251, 6.157, 5.684], [1.647, 2.975, 7.482], [6.047, 0.08, 6.118], [2.13, 8.352, 10.86], [5.942, 1.275, 8.454], [6.623, 3.35, 11.487], [10.173, 9.781, 5.859], [5.424, 10.525, 9.365], [8.738, 3.546, 5.7], [4.035, 0.591, 10.006], [0.667, 8.96, 8.424], [5.152, 2.628, 11.436], [2.34, 9.051, 12.276], [3.674, 6.942, 14.122], [9.184, 5.114, 13.422], [1.896, 4.404, 21.801], [8.893, 4.398, 21.807], [0.144, 0.263, 21.509], [0.15, 6.988, 22.902], [0.615, 6.74, 19.57], [5.449, 9.767, 19.66], [7.147, 5.514, 21.522], [0.227, 0.138, 14.775], [7.147, 0.264, 21.516], [5.399, 5.844, 23.333], [0.129, 2.985, 21.318], [3.646, 1.735, 22.902], [5.85, 2.982, 17.321], [1.894, 0.595, 23.319], [0.327, 6.901, 17.53], [5.393, 3.032, 23.287], [2.066, 9.65, 19.648], [1.904, 8.288, 23.265], [3.663, 8.237, 21.314], [0.141, 1.736, 22.901], [7.377, 3.238, 15.12], [3.654, 6.99, 22.902], [0.728, 1.948, 15.521], [8.9, 8.285, 23.279], [-0.163, 4.122, 17.142], [1.9, 5.848, 23.325], [1.888, 3.035, 23.268], [5.4, 9.65, 21.798], [1.816, 0.184, 17.931], [8.896, 0.59, 23.327], [3.649, 0.264, 21.507], [5.404, 8.286, 23.277], [4.461, 10.656, 15.96], [3.661, 5.335, 19.081], [5.399, 4.399, 21.81], [6.261, 10.442, 16.889], [7.161, 10.213, 18.716], [8.897, 3.72, 19.71], [9.196, 5.652, 17.432], [5.391, 0.59, 23.325], [6.443, 6.949, 14.194], [8.384, 6.323, 15.744], [7.144, 1.736, 22.909], [3.428, 9.36, 17.343], [8.895, 9.649, 21.8], [5.076, 6.935, 19.049], [8.902, 5.842, 23.331], [3.654, 2.986, 21.321], [3.046, 1.425, 16.954], [3.651, 5.512, 21.517], [1.621, 3.266, 16.835], [8.988, 10.287, 19.744], [0.619, 9.806, 16.686], [5.124, 8.88, 15.08], [8.887, 3.033, 23.285], [7.142, 2.983, 21.324], [1.898, 9.654, 21.794], [7.608, 8.424, 17.99], [0.146, 5.511, 21.516], [3.876, 8.525, 19.148], [1.722, 4.973, 19.776], [9.655, 1.825, 19.641], [0.73, 1.805, 18.493], [9.138, 0.911, 13.953], [5.295, 4.286, 19.758], [7.338, 5.114, 14.273], [2.526, 7.094, 18.785], [0.144, 8.235, 21.316], [7.152, 6.99, 22.909], [6.935, 3.51, 18.911], [7.153, 8.234, 21.319], [2.716, 10.02, 14.723], [7.321, 5.245, 18.11], [9.189, 6.472, 19.403], [3.195, 4.37, 17.527], [1.684, 7.762, 15.777], [9.544, 7.126, 12.19], [7.224, 1.583, 13.935], [3.468, 4.994, 14.251], [6.558, 4.605, 12.501], [5.254, 1.786, 15.02], [7.483, 8.58, 15.67], [7.134, 6.917, 19.321], [5.218, 4.504, 15.076], [1.182, 0.71, 13.088], [9.091, 0.893, 11.903], [7.889, 1.668, 18.586], [0.337, 3.383, 13.643], [10.541, 8.573, 14.385]]}, "run_times": ["melt and quench of 2 cells with the learned potential PET-MAD, 64 runs (162 atoms): 2,331 to 4,431 s each on 4 vCPUs (AMD EPYC, Intel Xeon).", "r²SCAN relaxation, 128 runs (162 atoms): 132 to 919 s each on 16 vCPUs (AMD EPYC, Intel Xeon).", "HSE06 single point, 4 runs (162 atoms): 407 to 680 s each on 16 vCPUs (AMD EPYC, Intel Xeon)."]}